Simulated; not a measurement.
{"formula": "MgZrPtCu", "space_group": "F-43m", "property": "Bader charges", "method": {"name": "r²SCAN, with Bader's analysis of the density", "program": "our DFT code", "known_error": "In our tests on over 100 crystals, our DFT code's and VASP's mean charges of an element differed by 0.01 e in the median, and by about 0.3 e at most, in perchlorates, where our DFT code's match a calculation with all the electrons."}, "notes": ["A Bader charge is not an oxidation state: in a salt it's usually smaller, and in an alloy it also counts how the atoms share the space.", "Our own script averages the atoms' charges, and gives any maximum of the density on a bond between two like atoms of a non-metal or metalloid to those atoms.", "Electrons between the atoms, as in an electride, count as an atom's unless the density has a maximum there.", "The values leave out spin–orbit coupling."], "values": {"mean_charges_e": {"Mg": 1.59, "Zr": 1.66, "Pt": -2.36, "Cu": -0.88}, "mean_basin_volumes_Å3": {"Mg": 5.5, "Zr": 13.7, "Pt": 29.1, "Cu": 18.5}}, "structure": {"cell": {"a": 6.442}, "sites": [["Mg", "4a", 0, 0, 0], ["Zr", "4b", 0.5, 0.5, 0.5], ["Pt", "4c", 0.25, 0.25, 0.25], ["Cu", "4d", 0.75, 0.75, 0.75]], "relaxed_in": "r²SCAN", "starting_structure": "a calculated one from the Alexandria database"}, "ground_state": {"method": "r²SCAN", "program": "our DFT code", "energy_above_hull_meV_per_atom": 27, "magnetic_order": "none"}, "run_times": {"this_property": ["Our DFT code, r²SCAN single point with Bader charges (4 atoms, 15×15×15 k-mesh): 14 s on 4 vCPUs (AMD EPYC)."]}}